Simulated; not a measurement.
{"formula": "Y6Rh2In", "space_group": "Immm", "property": "Bader charges", "method": {"name": "r²SCAN, with Bader's analysis of the density", "program": "our DFT code", "known_error": "In our tests on over 100 crystals, our DFT code's and VASP's mean charges of an element differed by 0.01 e in the median, and by about 0.3 e at most, in perchlorates, where our DFT code's match a calculation with all the electrons."}, "notes": ["Sites are numbered by element in the order of the structure's list, and are given only where an element's atoms differ by 0.05 e or more.", "A Bader charge is not an oxidation state: in a salt it's usually smaller, and in an alloy it also counts how the atoms share the space.", "Our own script averages the atoms' charges, and gives any maximum of the density on a bond between two like atoms of a non-metal or metalloid to those atoms.", "Electrons between the atoms, as in an electride, count as an atom's unless the density has a maximum there."], "structure": {"cell": {"a": 9.441, "b": 9.728, "c": 10.311}, "sites": [["Y", "8l", 0, 0.2983, 0.2368], ["Y", "8m", 0.1905, 0, 0.1719], ["Y", "8n", 0.2871, 0.3185, 0], ["Rh", "4g", 0, 0.1657, 0], ["Rh", "4i", 0, 0, 0.3709], ["In", "2b", 0, 0.5, 0.5], ["In", "2d", 0.5, 0, 0.5]], "relaxed_in": "r²SCAN", "starting_structure": "a calculated one from the Alexandria database"}, "values": {"mean_charges_e": {"Y": 1.18, "Rh": -2.39, "In": -2.29}, "charges_of_unlike_sites_e": {"Y1": 0.89, "Y2": 1.3, "Y3": 1.34, "Rh1": -2.35, "Rh2": -2.42, "In1": -2.57, "In2": -2.02}, "mean_basin_volumes_Å3": {"Y": 21.3, "Rh": 32.2, "In": 44.3}}, "ground_state": {"method": "r²SCAN", "program": "our DFT code", "energy_above_hull_meV_per_atom": 6, "magnetic_order": "none"}, "run_times": {"this_property": ["Our DFT code, r²SCAN single point with Bader charges (18 atoms, 192 k-points): 27 s on 16 vCPUs (AMD EPYC)."]}}